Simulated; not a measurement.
{"formula": "NaMoF6", "space_group": "C2/m", "property": "electronic permittivity and Born charges", "method": {"name": "HSE06 perturbation theory, with the ions held, on the structure from r²SCAN+U (U = 2.7 eV on Mo), in its magnetic order", "program": "dft", "known_error": "In our tests of HSE06 on 15 magnetic insulators, beside four in which it gave no value or didn't finish, the electronic permittivity was typically 6% from the measured one, and no crystal's mean error was much over 10%, except in two compounds of Eu, whose values were 20 and 51% too high, but no tested crystal had a moment on a 4d or 5d metal."}, "notes": ["The indices and the reflectance, at normal incidence, hold well below the gap and above the vibrations, and the polarisability is by Clausius and Mossotti's relation. A single permittivity is a mean over directions, and the single index and the reflectance follow from the mean electronic permittivity. The principal indices are listed lowest first, and the birefringence is their spread.", "Tensors have x along a and y in the plane of a and b, and a Born tensor is that of the atom at its site's listed position, with a row for each direction of the field. An element's sites are numbered in the structure's order.", "The structure's stability wasn't tested in HSE06.", "The remaining notes are on the crystal's structure and ground state.", "The gap in r²SCAN+U may be too narrow, but a U on Mo or W can also open a gap in a crystal that is really a metal.", "r²SCAN+U can choose the wrong magnetic order, or give one to a crystal that really has none.", "A U can give moments to a compound with one d electron that really has none, as it does the metal SrVO₃, and VO₂, whose ions really pair.", "With a U, an order of the d orbitals can distort a crystal far more than it really does."], "caution": "The crystal's structure or ground state is in some doubt; see the notes after the results.", "structure": {"cell": {"a": 9.71, "b": 5.978, "c": 5.562, "beta": 124.71}, "sites": [["Na", "2a", 0, 0, 0], ["Mo", "2d", 0, 0.5, 0.5], ["F", "4i", 0.2729, 0, 0.1674], ["F", "8j", 0.0498, 0.2724, 0.3276]], "relaxed_in": "r²SCAN+U (U = 2.7 eV on Mo)", "starting_structure": "a calculated one from the Materials Project"}, "values": {"electronic_permittivity": 1.95, "refractive_index": 1.4, "principal_refractive_indices": [1.391, 1.398, 1.398], "birefringence": 0.007, "reflectance_below_the_gap": 0.027, "electronic_polarisability_Å3_per_formula_unit": 7.61, "electronic_permittivity_tensor": [[1.94, 0, 0.01], [0, 1.95, 0], [0.01, 0, 1.95]], "born_charges_e": [{"site": "Na", "mean": 1.26, "tensor": [[1.25, 0, -0.12], [0, 1.3, 0], [0.14, 0, 1.23]]}, {"site": "Mo", "mean": 4.71, "tensor": [[4.67, 0, 0.02], [0, 4.82, 0], [-0.14, 0, 4.65]]}, {"site": "F1", "mean": -0.99, "tensor": [[-1.09, 0, -0.7], [0, -0.55, 0], [-0.72, 0, -1.35]]}, {"site": "F2", "mean": -1.0, "tensor": [[-0.94, 0.57, 0.38], [0.56, -1.25, -0.46], [0.36, -0.47, -0.8]]}]}, "ground_state": {"method": "r²SCAN+U", "program": "dft", "energy_above_hull_meV_per_atom": 0, "magnetic_order": "ferromagnetic", "kind_of_order_is_decided_in_this_method": false}, "notes_on_the_results": {"notes": ["The remaining notes are on the crystal's structure and ground state.", "The crystal's relaxation moved far from the starting structure.", "The crystal's relaxation began in space group Fm-3m with 8 atoms in the primitive cell, and didn't keep that symmetry.", "The magnetic order is undecided, since the lowest states are too close to rank with confidence."]}, "run_times": {"this_property": ["HSE06 single point (8 atoms, 36 k-points, spin-polarised): 43 s on 16 vCPUs (AMD EPYC).", "HSE06 DFPT permittivity and Born charges with their ground state (8 atoms, 36 k-points, further k-points of its own for the field's response, spin-polarised): 2.3 min on 16 vCPUs (AMD EPYC).", "Together these used 48 vCPU-minutes."]}}